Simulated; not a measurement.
{"formula": "Ag2BiAlSe4", "space_group": "Pmn2_1", "property": "refractive index and optical absorption", "method": {"name": "r²SCAN with spin–orbit coupling, by independent particles, with the shift that would give HSE06's gap without the coupling, and without excitons, local fields or phonons", "program": "dft", "known_error": "In our tests it missed 15 measured gaps of compounds of Tl, Pb or Bi by 0.4 eV on average, mostly too low, and eight refractive indices were 4% too high."}, "notes": ["Each transition is smeared by 0.1 eV, which limits how well an onset is placed.", "The remaining notes are on the crystal's structure and ground state.", "r²SCAN+rVV10 puts Cu's and Ag's filled d levels too high, so such a compound's gap is typically 0.6 to 1.1 eV too narrow, and can close.", "With spin–orbit coupling a gap in r²SCAN+rVV10 is usually too narrow, so it needn't be nearer the real one than the gap without."], "values": {"refractive_index_at_long_wavelengths": 2.95, "electronic_permittivity": 8.68, "refractive_index_at_589_nm": 3.32, "refractive_index_at_589_nm_by_polarisation": {"along a": 3.41, "along b": 3.1, "along c": 3.53}, "birefringence_at_long_wavelengths": 0.585, "birefringence_at_589_nm": 0.428, "abbe_number": null, "onset_of_direct_absorption_at_1_per_μm_eV": 1.55, "onset_above_band_gap_eV": 0.31, "onset_of_direct_absorption_at_10_per_μm_eV": 1.78, "direct_absorption_at_589_nm_per_μm": 21, "efficiency_of_an_ideal_solar_cell_0.5_μm_thick_by_direct_absorption_percent": 23.3}, "structure": {"cell": {"a": 9.339, "b": 6.936, "c": 6.619}, "sites": [["Ag", "4b", 0.2531, 0.1942, 0], ["Bi", "2a", 0, 0.2884, 0.4746], ["Al", "2a", 0, 0.6617, 0.9967], ["Se", "2a", 0, 0.3329, 0.8878], ["Se", "2a", 0, 0.6659, 0.3635], ["Se", "4b", 0.2088, 0.8247, 0.8923]], "relaxed_in": "r²SCAN+rVV10", "starting_structure": "a calculated one from the Alexandria database"}, "ground_state": {"method": "r²SCAN+rVV10", "program": "dft", "energy_above_hull_meV_per_atom": 83, "magnetic_order": "none"}, "notes_on_the_results": {"notes": ["Every transition is moved up by 0.52 eV, which without the coupling would make the least direct gap 1.84 eV, as in HSE06. The coupling narrows r²SCAN's least direct gap by 0.28 eV, to 1.03 eV, which the shift makes 1.55 eV. It narrows r²SCAN's band gap by 0.22 eV, and the same change turns the 1.46 eV in HSE06 into 1.25 eV.", "Some polarisation reaches 1 per μm at 1.55 eV, and at 1.67 eV all of them do, a spread of 0.11 eV. By axis, it is first reached at 1.55 eV along a, 1.67 eV along b and 1.60 eV along c.", "Up to 9 eV, the mean ε₂, smoothed by 0.1 eV, has peaks of 6.9 at 2.4 eV, 7.6 at 3.9 eV and 7.7 at 5.3 eV.", "Light of 589 nm lies above the direct gap, so the index there is the real part of a complex one, which we haven't tested and which can change fast with the wavelength. The mean index doesn't rise from 656 nm to 486, where it is 3.63 and 2.84, so it has no Abbe number.", "Sunlight (AM1.5G) offers 37.7 mA/cm² above the band gap of 1.25 eV, of which a film 500 nm thick on a mirror, with no reflection at its front, absorbs 26.8 by direct transitions. With only the radiative loss of a perfect absorber with that gap, a film's efficiency would be 23.3%. With so indirect a gap a real film also absorbs with a phonon's help, as silicon does, and could be far more efficient.", "Without the coupling, by the same functional and shift, absorption would reach 1 per μm at 1.97 eV, which is 0.51 eV above its band gap of 1.46 eV; the spread between polarisations would be 0.23 eV; at 589 nm the absorption would be 3.8 per μm and the index 3.46; a film's efficiency would be 16.8%."]}, "run_times": {"this_property": ["r²SCAN single point, 2 runs (16 atoms): 15 s (24 k-points) and 34 s (96 k-points) on 4 vCPUs (AMD EPYC).", "r²SCAN single point with band energies, 3 runs (16 atoms, 24 k-points): from 16 s (bands at 43 k-points) to 19 s (bands at 36 k-points) on 16 vCPUs (AMD EPYC), summing to 54 s.", "HSE06 single point with band energies (16 atoms, 32 k-points, bands at 3 k-points): 46 s on 32 vCPUs (AMD EPYC).", "r²SCAN+SOC single point with band energies (16 atoms, 24 k-points, with a search for the band edges over many further k-points): 28 s on 16 vCPUs (AMD EPYC).", "r²SCAN+SOC single point with independent-particle optics (16 atoms, 108 k-points, 864-point k-mesh for the optics, 394 bands): 15 min on 16 vCPUs (AMD EPYC).", "r²SCAN single point with independent-particle optics (16 atoms, 108 k-points, 864-point k-mesh for the optics, 197 bands): 3.1 min on 16 vCPUs (AMD EPYC).", "r²SCAN single point with independent-particle optics (16 atoms, 36 k-points, 18-point k-mesh for the optics, 197 bands, k·p interpolation between the k-points): 1.8 min on 4 vCPUs (AMD EPYC).", "Together these used 5.7 vCPU-hours."]}}